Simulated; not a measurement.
{"formula": "Pd3PtBi4", "space_group": "Cm", "property": "electric field gradients and quadrupole couplings", "method": {"name": "r²SCAN", "program": "our DFT code", "known_error": "These runs use's own PAW data, which differ from the ground state's."}, "notes": ["Spin–orbit coupling is left out, which can move the gradients at and beside Pt and Bi. In our tests it moved some heavy elements' by next to nothing, and Bi's in Bi₂Se₃ by over half.", "We haven't compared a gradient at Pt with measurement, so the known error doesn't cover it."], "caution": "Some of these results are doubtful; see the notes after them.", "structure": {"cell": {"a": 7.357, "b": 8.67, "c": 5.67, "beta": 107.88}, "sites": [["Pd", "2a", 0, 0, 0], ["Pd", "4b", 0.05, 0.2537, 0.3453], ["Pt", "2a", 0.4101, 0, 0.0054], ["Bi", "2a", 0.3155, 0, 0.4678], ["Bi", "2a", 0.8351, 0, 0.4625], ["Bi", "4b", 0.1844, 0.2744, 0.8953]], "relaxed_in": "r²SCAN", "starting_structure": "a calculated one, made by putting other elements into a structure from the Materials Project or the Crystallography Open Database and relaxing it with the learned potential PET-OMat"}, "values": {"sites": {"Pd1": {"Vzz_1e21_V_per_m2": -1.52, "asymmetry": 0.96, "isotope": "105Pd", "quadrupole_coupling_size_MHz": 24.3, "highest_NQR_line_MHz": 6.46}, "Pd2": {"Vzz_1e21_V_per_m2": 3.21, "asymmetry": 0.9, "isotope": "105Pd", "quadrupole_coupling_size_MHz": 51.3, "highest_NQR_line_MHz": 13.8}, "Pt": {"Vzz_1e21_V_per_m2": 5.51, "asymmetry": 0.83}, "Bi1": {"Vzz_1e21_V_per_m2": -9.32, "asymmetry": 0.59, "Vzz_axis": "along b", "isotope": "209Bi", "quadrupole_coupling_size_MHz": 95.1, "highest_NQR_line_MHz": 15.4}, "Bi2": {"Vzz_1e21_V_per_m2": -20.4, "asymmetry": 0.43, "Vzz_axis": "along b", "isotope": "209Bi", "quadrupole_coupling_size_MHz": 208, "highest_NQR_line_MHz": 34.2}, "Bi3": {"Vzz_1e21_V_per_m2": -13.9, "asymmetry": 0.25, "Vzz_axis": "at 42° to its shortest bond (to Pt)", "isotope": "209Bi", "quadrupole_coupling_size_MHz": 142, "highest_NQR_line_MHz": 23.5}}}, "ground_state": {"method": "r²SCAN", "program": "our DFT code", "energy_above_hull_meV_per_atom": 61, "magnetic_order": "none"}, "notes_on_the_results": {"notes": ["The gradients are for atoms at rest. Vzz is the tensor's principal value of largest size. A coupling is the size of eQVzz/h, for the isotope's tabulated quadrupole moment Q (Stone, IAEA, INDC(NDS)-0833, 2021, and for Bi arXiv:2503.19488). A site's number counts its element's sites in the structure's order.", "By Löwdin's projections in our DFT code, Bi1's p orbital along the axis of Vzz holds 1.06 electrons, and the two across it 1.01 each on average; Bi2's p orbital along the axis of Vzz holds 1.08 electrons, and the two across it 0.99 each on average; Bi3's p orbital along the axis of Vzz holds 1.06 electrons, and the two across it 1.01 each on average. These counts move charge from anions to cations, so they compare only between sites with like neighbours, and to about 0.03 electron. In our tests an imbalance of under 0.2 electron followed the gradient poorly.", "The gradient at Pd1, Pd2 and Pt is what is left of large parts that cancel. In our repeats of gradients over 0.3 × 10²¹ V/m² that passed our other checks, our DFT code's and VASP's sizes differed by over a quarter at 3 of 36 sites of Pd.", "At Pd1, Pd2 and Pt, a coarser mesh of k-points may change the gradient by up to a quarter, or by 0.04 × 10²¹ V/m² where it is small.", "Where the asymmetry is near 1, Vzz's sign and axis say little."]}, "run_times": {"this_property": ["Our DFT code, r²SCAN single point with electric field gradients (8 atoms, 2,304 k-points): 41 s on 16 vCPUs (Intel Xeon).", "Our DFT code, r²SCAN single point with electric field gradients on a coarser k-mesh as a check (8 atoms, 1,080 k-points): 3.6 min on 4 vCPUs (Intel Xeon).", "Our DFT code, r²SCAN single point (8 atoms, 576 k-points): 26 s on 16 vCPUs (AMD EPYC).", "Together these used 32 vCPU-minutes."]}}